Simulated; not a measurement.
{"formula": "LiEu2IrO6", "space_group": "P2_1/c", "property": "magnetic ground state among collinear orders", "method": {"name": "r²SCAN", "program": "dft", "known_error": "On compounds whose moments are Eu's in our tests, it told rightly whether a magnet has a net moment or is an antiferromagnet in 40 of 65, gave a net moment to 25 of the 51 antiferromagnets, and gave moments to all 6 that have no magnetic order. Its competing phases and elements may have used one too. Put on one zero, their energies agreed within 0.13 meV per atom in nine of ten, but about one magnetic run in fifty ended in another state."}, "notes": ["The moments are spins alone, and a site's is that within a sphere whose radius is about 0.4 of its atom's shortest bond. That holds only a third to three quarters of a 4d or 5d ion's spin.", "A label such as O1 counts that element's sites, in the structure's order.", "The values with spin–orbit coupling rest on a further run, with no atom moved and the spins started along c. All the others leave it out.", "The polarisation is averaged over about 0.1 eV.", "r²SCAN can make the volume of a compound of divalent Eu 5% too small. It also binds trivalent Eu too weakly, by about 0.6 eV for each Eu atom beyond its usual error, in our test against measurement.", "The magnetic orders were compared without spin–orbit coupling, which is strong on Ir, and can change which is lowest.", "r²SCAN can give a metal moments that are too large, or that the real one lacks, and can choose the wrong order."], "caution": "Some of these results are doubtful; see the notes after them.", "structure": {"cell": {"a": 5.421, "b": 5.679, "c": 9.337, "beta": 125}, "sites": [["Li", "2a", 0, 0, 0], ["Eu", "4e", 0.2361, 0.0618, 0.748], ["Ir", "2d", 0.5, 0, 0.5], ["O", "4e", 0.1583, 0.1848, 0.4557], ["O", "4e", 0.2704, 0.7095, 0.4518], ["O", "4e", 0.3463, 0.0263, 0.2557]], "relaxed_in": "r²SCAN", "starting_structure": "a measured one from the Crystallography Open Database"}, "values": {"magnetic_order": "ferrimagnetic", "kind_of_order_is_decided_in_this_method": true, "net_moment_μB_per_formula_unit": 10.0, "magnetisation_T": 0.99, "site_moments_μB": {"Eu": 6.14, "Ir": -0.98, "O1": -0.2, "O2": -0.19, "O3": -0.2}, "spin_polarisation_at_fermi_level_percent": 100, "whole_band_gap_of_the_insulating_spin_eV": 3.85, "with_spin_orbit": {"sizes_of_spin_moments_μB": {"Eu": 6.1, "Ir": 0.91, "O": 0.18}, "net_spin_moment_μB_per_formula_unit": 10.11}, "without_it_on_the_same_k_points": {"sizes_of_spin_moments_μB": {"Eu": 6.14, "Ir": 0.98, "O": 0.2}, "net_spin_moment_μB_per_formula_unit": 10.0}, "list_of_orders": [{"order": "the ground state's order (spins opposed in none of the Ir–Ir pairs at 5.44 Å, none at 5.48 Å, none of the Eu–Eu pairs at 3.85 Å and all of the Eu–Ir pairs at 3.15 Å)", "energy_meV_per_magnetic_atom": -69}, {"order": "spins opposed in none of the Ir–Ir pairs at 5.44 Å, half at 5.48 Å, half of the Eu–Eu pairs at 3.85 Å and half of the Eu–Ir pairs at 3.15 Å", "energy_meV_per_magnetic_atom": -58}, {"order": "spins opposed in all of the Ir–Ir pairs at 5.44 Å, all at 5.48 Å, none of the Eu–Eu pairs at 3.85 Å and all of the Eu–Ir pairs at 3.15 Å", "energy_meV_per_magnetic_atom": -57}, {"order": "parallel spins", "energy_meV_per_magnetic_atom": 0}]}, "ground_state": {"method": "r²SCAN", "program": "dft", "energy_above_hull_meV_per_atom": 0}, "notes_on_the_results": {"notes": ["By their coarse meshes of k-points, the list's energies can be several meV off.", "Its Eu has a moment of about 6 μB, which marks it as trivalent, or nearly so. The real trivalent ion has no moment in its ground state, since its orbital moment, which is left out here, cancels its spin. r²SCAN also puts its one empty majority-spin 4f level at or just above the Fermi level, which closes any real gap or makes it far too narrow.", "Spins are opposed in all of the Eu–Ir pairs at 3.15 Å and in all at 3.29 Å.", "This is the lowest state found from 20 collinear starts. The list's distances and energies, per Eu or Ir atom, are from rougher runs with fewer k-points, on the structure relaxed from parallel spins. With the two compared states relaxed and with the full k-points, this state lies 71 meV per Eu or Ir atom below parallel spins. The list leaves out further states, from −50 up.", "It is a half-metal, with its gap in the minority spin. r²SCAN puts europium's filled 4f states too high, which often closes a gap, and then makes its magnetic order and spin polarisation unreliable. In that functional the crystal's electrons nearly fill whole bands, so the real one may well be a semiconductor."]}}